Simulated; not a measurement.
{"formula": "AgIn2", "space_group": "I4/mcm", "property": "core-level shift in X-ray photoemission", "of": {"line": "In 3d", "reference": "indium, in space group 139"}, "method": {"name": "r²SCAN without spin–orbit coupling, with a core electron lifted to the Fermi level on one atom in a supercell of 24 atoms, and the valence electrons relaxed (ΔSCF). Our own script subtracts the reference crystal's result", "program": "VASP 6.6.1", "known_error": "In our tests on 43 lines of metals it missed the measured shifts by 0.3 eV on average, and Pd's and Pt's in intermetallics were about 0.6 too high."}, "notes": ["A positive shift is a higher binding energy than the reference's. The initial-state part is from the level's depth in the ground state, and the screening part is positive where the hole is screened less well than in the reference. Satellites, vibrations and surfaces are left out.", "The level's depth is from the crystal's own cell, and the screening part from two runs of the supercell with the same settings, with the hole and without. There the hole's atom is a species of its own, and the others may have softer PAW files.", "The reference was calculated at its measured structure.", "The remaining notes are on the crystal's structure and ground state.", "A real form can lie above another if it is made at high pressure or temperature. DFT can also misrank two forms, as r²SCAN puts rutile above anatase, and hcp Co above bcc."], "structure": {"cell": {"a": 6.896, "c": 5.656}, "sites": [["Ag", "4a", 0, 0, 0.25], ["In", "8h", 0.1548, 0.6548, 0]], "relaxed_in": "r²SCAN", "starting_structure": "a measured one from the Crystallography Open Database"}, "values": {"binding_energy_from_the_fermi_level_eV": 443.87, "binding_energy_shift_eV": -0.03, "initial_state_part_eV": -0.05, "screening_part_eV": 0.02, "counted_from": "the Fermi level", "reference_counted_from": "the Fermi level"}, "ground_state": {"method": "r²SCAN", "program": "our DFT code", "energy_above_hull_meV_per_atom": 19, "magnetic_order": "none"}, "notes_on_the_results": {"notes": ["The remaining notes are on the crystal's structure and ground state.", "The crystal lies 19 meV per atom above another structure of this formula, one built by analogy with a form of AuIn₂, in space group Fm-3m."]}, "run_times": {"this_property": ["VASP, r²SCAN ground state with its core levels, 2 runs: 42 s (1 atom, 20×20×20 k-mesh) and 1.9 min (6 atoms, 9×9×9 k-mesh) on 16 vCPUs (AMD EPYC).", "VASP, r²SCAN ΔSCF core-level binding energy from a ground state and a core-hole run, 2 runs (75 k-points): 3.6 min (24 atoms) and 4.8 min (27 atoms) on 16 vCPUs.", "Together these used 3.0 vCPU-hours.", "Its runs, timed or not, include those on its reference."]}}